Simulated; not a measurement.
{"material": "TaRh₃ on BeTe(001)", "family": "metallic compounds on III–V and II–VI semiconductors", "design": {"semiconductor": "BeTe", "face": "(001)", "contact": "TaRh3"}, "name": "TaRh₃ on BeTe(001)", "semiconductor": "BeTe", "semiconductor_face": "(001)", "contact": "TaRh3", "contact_structure": "relaxed from COD 1537859", "contact_space_group": "Pm-3m", "spin": "none, so any magnetic order is left out", "terminating_element": null, "segregated_element": null, "method": "Periodic cells of alternating semiconductor and contact, each with two interfaces and its own orientation of the contact, which takes the strain. The learned potential PET-MAD chose each cell's endings and arrangement. Our DFT code then relaxed all but the semiconductor's middle in r²SCAN (PAW, 480 eV). A barrier joins r²SCAN's Fermi level to the bulk's HSE06 band edges through the electrostatic potential in that middle, with spin–orbit coupling in the valence edge. It and the interface energy are means of the cell's two interfaces. The interface energy is against the bulk semiconductor and the strained contact, whose strain energy is the learned potential's, at the chemical potentials given, which are in the middle of any range that is left free, and against the pure element for any added atoms. That with no reservoir has each cell at the potentials that favour it least, of those that the two crystals allow. A relaxation has settled once its forces are under 0.12 eV/Å and the next step promises under 0.03 eV, or once they are under 0.35 eV/Å and two steps have gained under 0.03 eV.", "check_against_measurements": {"summary": "This method failed its comparison with measurements on such contacts. Against 47 published barriers of cleanly laid contacts on III–V crystals, nearly all pure metals and two on an antimony-covered face, it was 0.30 eV off (root mean square), and 0.19 eV too low on average. The difference between two contacts on one crystal was 0.22 eV off, which is worse than the 0.17 eV of predicting none, though the difference between two semiconductors under one metal did beat that. These compounds, the ordered alloys and interface energies are unchecked. So these values are this method's, and aren't known to be a real contact's.", "properties": {}}, "notes": ["every interface is clean and at 0 K; the search lets the outer 3 to 4 Å of each crystal mix, which for a reactive metal can take up most or all of the contact, as that may be only 11 Å thick", "the search is short and can miss the lowest arrangement, and the barriers have no image lowering or band bending", "the k-mesh is shifted to leave out the zone's centre, so states at a band's very edge aren't sampled; a negative barrier means that the Fermi level lies in the band, and its size is rough", "VASP supplied the band edges' small steps from the k-mesh to the true extrema, and the spin–orbit shift", "the comparison with measurements above has no II–VI crystal; in a separate one, electron barriers on ZnS, ZnTe and CdTe were nearly 0.4 eV too low"], "caution": "Some of these results are doubtful; see the notes after them.", "electron_barrier_eV": 2.08, "hole_barrier_eV": 0.32, "hse06_band_gap_eV": 2.41, "interface_energy_J_per_m2": 1.07, "interface_energy_with_no_reservoir_J_per_m2": 1.63, "values_are": "means over the cells", "cells_without_a_result": 0, "barrier_standard_error_eV": 0.11, "barrier_standard_error_is": "from the difference between a cell's two interfaces", "chemical_potentials_against_the_elements_eV": {"Be": -0.47, "Te": -0.47, "Ta": -1.3, "Rh": -0.43}, "cells": [{"contact_face": "(100)", "contact_strains_percent": [3.6, 3.6], "area_angstrom2": 64.1, "formula": "Be32Rh43Ta12Te35", "electron_barrier_eV": 2.23, "hole_barrier_eV": 0.18, "interface_energy_J_per_m2": 0.71, "rough_electron_barriers_at_the_semiconductors_upper_and_lower_faces_from_the_field_in_its_middle_eV": [2.38, 2.08], "k_mesh": [4, 4, 1], "largest_force_eV_per_angstrom": 0.105, "relaxation_settled": true, "thickest_mixed_layer_angstrom": 0.2, "contact_atoms": 55, "contact_atoms_over_3.6_angstrom_from_the_semiconductors": 28, "structure_from_the_learned_potential": {"lattice_angstrom": [[8.005, 0.0, 0.0], [0.0, 8.005, 0.0], [-0.004, -3.996, 36.781]], "species": ["Ta", "Rh", "Rh", "Ta", "Rh", "Rh", "Ta", "Ta", "Be", "Rh", "Rh", "Rh", "Rh", "Rh", "Rh", "Rh", "Te", "Te", "Te", "Te", "Be", "Be", "Be", "Te", "Te", "Te", "Te", "Be", "Be", "Be", "Be", "Te", "Te", "Te", "Te", "Be", "Be", "Be", "Be", "Te", "Te", "Te", "Te", "Be", "Be", "Be", "Be", "Te", "Te", "Te", "Te", "Be", "Be", "Be", "Be", "Te", "Te", "Te", "Te", "Be", "Be", "Be", "Be", "Te", "Te", "Te", "Te", "Be", "Be", "Be", "Be", "Te", "Te", "Te", "Te", "Be", "Te", "Te", "Te", "Be", "Be", "Be", "Rh", "Rh", "Rh", "Rh", "Rh", "Rh", "Rh", "Rh", "Ta", "Ta", "Ta", "Ta", "Rh", "Rh", "Rh", "Rh", "Rh", "Rh", "Rh", "Rh", "Rh", "Rh", "Rh", "Rh", "Rh", "Rh", "Rh", "Rh", "Ta", "Ta", "Ta", "Ta", "Rh", "Rh", "Rh", "Rh", "Rh", "Rh", "Rh", "Rh"], "cartesian_positions_angstrom": [[2.002, 4.073, -14.882], [7.989, 6.004, -14.878], [4.026, 6.004, -14.878], [2.004, 7.938, -14.881], [3.91, 2.001, -14.846], [0.105, 2.002, -14.844], [6.004, 0.012, -14.775], [6.005, 3.992, -14.775], [2.012, 2.004, -13.259], [2.006, 6.004, -13.098], [6.009, 6.003, -13.051], [6.009, 2.001, -13.016], [0.07, 3.988, -13.022], [3.94, 3.987, -13.022], [0.07, 0.016, -13.023], [3.943, 0.016, -13.022], [3.93, 2.004, -11.297], [0.078, 2.003, -11.297], [0.05, 6.006, -11.246], [3.961, 6.006, -11.246], [6.004, 2.002, -9.924], [6.005, 6.004, -9.826], [1.999, 6.008, -9.548], [2.004, 0.111, -8.524], [2.003, 3.9, -8.524], [6.006, 3.988, -8.493], [6.008, 0.016, -8.492], [0.064, 4.008, -7.08], [3.942, 8.001, -7.081], [3.941, 4.01, -7.08], [0.066, 8.0, -7.08], [4.006, 6.004, -5.662], [4.006, 2.002, -5.661], [-0.002, 6.003, -5.662], [-0.002, 2.001, -5.661], [6.004, 2.001, -4.245], [6.004, 6.004, -4.245], [2.001, 2.001, -4.245], [2.001, 6.004, -4.245], [6.004, 4.002, -2.83], [6.004, 8.005, -2.83], [2.001, 4.002, -2.83], [2.001, 8.005, -2.83], [0.0, 0.0, -1.415], [0.0, 4.002, -1.415], [4.002, 0.0, -1.415], [4.002, 4.002, -1.415], [0.0, 2.001, 0.0], [0.0, 6.004, 0.0], [4.002, 2.001, 0.0], [4.002, 6.004, 0.0], [2.001, 6.004, 1.415], [2.001, 2.001, 1.415], [6.004, 6.004, 1.415], [6.004, 2.001, 1.415], [2.001, 8.005, 2.83], [2.001, 4.002, 2.83], [6.004, 8.005, 2.83], [6.004, 4.002, 2.83], [4.002, 4.002, 4.245], [4.002, 0.0, 4.245], [8.005, 4.002, 4.245], [8.005, 0.0, 4.245], [4.002, 5.985, 5.678], [4.001, 2.016, 5.66], [-0.002, 5.98, 5.651], [-0.003, 2.021, 5.635], [1.984, 2.039, 7.089], [6.014, 2.04, 7.09], [1.985, 5.971, 7.119], [6.015, 5.973, 7.121], [6.166, 0.022, 8.429], [1.834, 0.02, 8.426], [6.051, 3.978, 8.582], [1.951, 3.977, 8.581], [3.999, 0.032, 9.172], [8.004, 6.166, 10.862], [4.0, 6.085, 10.871], [4.002, 1.92, 10.882], [6.154, 3.88, 11.135], [1.852, 3.883, 11.137], [8.003, 2.032, 11.608], [4.0, 4.01, 12.479], [8.004, 4.045, 12.495], [6.003, 5.97, 12.544], [2.001, 5.97, 12.547], [2.001, 2.041, 12.56], [6.002, 2.042, 12.562], [8.004, 0.023, 12.644], [4.001, 8.005, 12.654], [2.009, 4.0, 14.385], [5.988, 4.006, 14.385], [6.012, 7.999, 14.402], [1.985, 8.005, 14.402], [8.006, 2.044, 14.43], [4.002, 5.962, 14.443], [8.004, 5.983, 14.452], [4.001, 2.042, 14.455], [2.002, 6.01, 16.313], [2.002, 2.005, 16.309], [6.002, 6.009, 16.305], [6.002, 2.005, 16.304], [4.001, 4.008, 16.32], [4.001, 0.002, 16.297], [8.002, 4.013, 16.309], [8.002, 0.009, 16.305], [4.017, 6.012, 18.176], [4.004, 2.004, 18.169], [7.989, 6.012, 18.175], [8.002, 2.009, 18.164], [1.993, 4.026, 18.174], [2.001, -0.01, 18.165], [6.005, 4.008, 18.188], [5.998, 0.008, 18.178], [2.002, 6.01, 20.011], [2.001, 2.007, 20.02], [6.005, 6.01, 20.066], [6.004, 2.005, 20.036], [4.012, 4.012, 20.03], [4.012, 0.002, 20.032], [7.993, 4.013, 20.033], [7.992, 0.002, 20.03]]}, "structure_relaxed_in_r2scan": {"lattice_angstrom": [[8.005, 0.0, 0.0], [0.0, 8.005, 0.0], [-0.002, -3.993, 36.709]], "species": ["Ta", "Rh", "Rh", "Ta", "Rh", "Rh", "Ta", "Ta", "Be", "Rh", "Rh", "Rh", "Rh", "Rh", "Rh", "Rh", "Te", "Te", "Te", "Te", "Be", "Be", "Be", "Te", "Te", "Te", "Te", "Be", "Be", "Be", "Be", "Te", "Te", "Te", "Te", "Be", "Be", "Be", "Be", "Te", "Te", "Te", "Te", "Be", "Be", "Be", "Be", "Te", "Te", "Te", "Te", "Be", "Be", "Be", "Be", "Te", "Te", "Te", "Te", "Be", "Be", "Be", "Be", "Te", "Te", "Te", "Te", "Be", "Be", "Be", "Be", "Te", "Te", "Te", "Te", "Be", "Te", "Te", "Te", "Be", "Be", "Be", "Rh", "Rh", "Rh", "Rh", "Rh", "Rh", "Rh", "Rh", "Ta", "Ta", "Ta", "Ta", "Rh", "Rh", "Rh", "Rh", "Rh", "Rh", "Rh", "Rh", "Rh", "Rh", "Rh", "Rh", "Rh", "Rh", "Rh", "Rh", "Ta", "Ta", "Ta", "Ta", "Rh", "Rh", "Rh", "Rh", "Rh", "Rh", "Rh", "Rh"], "cartesian_positions_angstrom": [[2.0, 4.075, -14.835], [7.99, 6.004, -14.838], [4.019, 6.004, -14.836], [2.004, 7.933, -14.834], [3.916, 2.0, -14.797], [0.092, 2.003, -14.793], [6.002, 0.014, -14.739], [6.007, 3.99, -14.739], [2.011, 2.003, -13.174], [2.002, 6.004, -13.05], [6.004, 6.005, -13.016], [6.004, 2.002, -12.98], [0.036, 3.994, -12.993], [3.967, 3.993, -12.996], [0.035, 0.01, -12.995], [3.968, 0.01, -12.994], [3.9, 2.002, -11.29], [0.102, 2.001, -11.291], [0.056, 6.006, -11.253], [3.947, 6.003, -11.253], [6.005, 2.003, -9.983], [6.002, 6.006, -9.841], [2.0, 6.006, -9.548], [2.001, 0.107, -8.531], [2.002, 3.903, -8.529], [6.004, 3.984, -8.531], [6.004, 0.023, -8.532], [0.053, 4.011, -7.089], [3.95, 8.001, -7.09], [3.95, 4.011, -7.089], [0.053, 8.001, -7.09], [4.01, 6.007, -5.67], [4.006, 2.003, -5.672], [-0.007, 6.006, -5.67], [-0.003, 2.003, -5.671], [6.004, 2.001, -4.245], [6.004, 6.004, -4.245], [2.001, 2.001, -4.245], [2.001, 6.004, -4.245], [6.004, 4.002, -2.83], [6.004, 8.005, -2.83], [2.001, 4.002, -2.83], [2.001, 8.005, -2.83], [0.0, 0.0, -1.415], [0.0, 4.002, -1.415], [4.002, 0.0, -1.415], [4.002, 4.002, -1.415], [0.0, 2.001, 0.0], [0.0, 6.004, 0.0], [4.002, 2.001, 0.0], [4.002, 6.004, 0.0], [2.001, 6.004, 1.415], [2.001, 2.001, 1.415], [6.004, 6.004, 1.415], [6.004, 2.001, 1.415], [2.001, 8.005, 2.83], [2.001, 4.002, 2.83], [6.004, 8.005, 2.83], [6.004, 4.002, 2.83], [4.002, 4.002, 4.245], [4.002, 0.0, 4.245], [8.005, 4.002, 4.245], [8.005, 0.0, 4.245], [4.002, 5.978, 5.675], [4.002, 2.022, 5.654], [-0.0, 5.979, 5.644], [-0.001, 2.022, 5.635], [1.994, 2.022, 7.068], [6.009, 2.021, 7.068], [1.987, 5.993, 7.093], [6.016, 5.992, 7.093], [6.164, 0.016, 8.403], [1.841, 0.017, 8.404], [6.074, 3.98, 8.553], [1.928, 3.982, 8.552], [4.003, -0.012, 9.17], [8.007, 6.17, 10.871], [4.0, 6.08, 10.922], [4.005, 1.914, 10.894], [6.214, 3.833, 11.059], [1.792, 3.84, 11.061], [8.005, 2.018, 11.679], [4.002, 4.007, 12.541], [8.003, 4.066, 12.549], [6.012, 5.995, 12.602], [1.99, 5.994, 12.6], [2.022, 2.045, 12.593], [5.983, 2.044, 12.603], [8.004, 0.003, 12.67], [4.001, 8.02, 12.691], [2.012, 4.0, 14.41], [5.991, 4.011, 14.412], [6.03, 8.009, 14.415], [1.973, 8.018, 14.414], [8.003, 2.048, 14.436], [3.999, 5.98, 14.442], [8.006, 5.99, 14.487], [4.004, 2.043, 14.476], [2.01, 6.01, 16.321], [1.996, 2.014, 16.312], [5.993, 6.01, 16.318], [6.008, 2.016, 16.306], [4.002, 4.021, 16.331], [4.003, -0.002, 16.307], [8.002, 4.012, 16.317], [8.002, 0.022, 16.309], [4.013, 6.017, 18.191], [4.007, 2.007, 18.168], [7.994, 6.015, 18.177], [8.0, 2.014, 18.172], [1.996, 4.032, 18.169], [2.01, -0.01, 18.159], [6.007, 4.003, 18.177], [5.994, 0.018, 18.167], [1.997, 6.014, 20.024], [2.0, 2.01, 20.009], [6.007, 6.016, 20.04], [6.003, 2.01, 20.017], [4.005, 4.014, 20.026], [4.006, 0.008, 20.028], [8.0, 4.018, 20.03], [8.0, 0.004, 20.023]]}}, {"contact_face": "(100)", "contact_strains_percent": [3.6, 3.6], "area_angstrom2": 80.1, "formula": "Be39Rh55Ta15Te47", "electron_barrier_eV": 2.23, "hole_barrier_eV": 0.17, "interface_energy_J_per_m2": 0.88, "rough_electron_barriers_at_the_semiconductors_upper_and_lower_faces_from_the_field_in_its_middle_eV": [1.94, 2.53], "k_mesh": [4, 4, 1], "largest_force_eV_per_angstrom": 0.067, "relaxation_settled": true, "thickest_mixed_layer_angstrom": 0.0, "contact_atoms": 70, "contact_atoms_over_3.6_angstrom_from_the_semiconductors": 40, "structure_from_the_learned_potential": {"lattice_angstrom": [[4.002, 8.005, 0.0], [-8.005, 4.002, 0.0], [1.855, 2.767, 40.097]], "species": ["Rh", "Rh", "Rh", "Rh", "Ta", "Rh", "Ta", "Ta", "Ta", "Ta", "Rh", "Rh", "Rh", "Rh", "Rh", "Rh", "Rh", "Rh", "Rh", "Rh", "Be", "Be", "Te", "Te", "Te", "Te", "Te", "Te", "Te", "Be", "Be", "Be", "Te", "Te", "Te", "Te", "Te", "Be", "Be", "Be", "Be", "Be", "Te", "Te", "Te", "Te", "Te", "Be", "Be", "Be", "Be", "Be", "Te", "Te", "Te", "Te", "Te", "Be", "Be", "Be", "Be", "Be", "Te", "Te", "Te", "Te", "Te", "Be", "Be", "Be", "Be", "Be", "Te", "Te", "Te", "Te", "Te", "Be", "Be", "Be", "Be", "Be", "Te", "Te", "Te", "Te", "Te", "Be", "Be", "Be", "Be", "Be", "Te", "Te", "Te", "Te", "Te", "Be", "Be", "Be", "Te", "Te", "Te", "Te", "Te", "Be", "Rh", "Rh", "Rh", "Rh", "Rh", "Rh", "Rh", "Rh", "Rh", "Rh", "Ta", "Ta", "Ta", "Ta", "Ta", "Rh", "Rh", "Rh", "Rh", "Rh", "Rh", "Rh", "Rh", "Rh", "Rh", "Rh", "Rh", "Rh", "Rh", "Rh", "Rh", "Rh", "Rh", "Rh", "Rh", "Ta", "Ta", "Ta", "Ta", "Ta", "Rh", "Rh", "Rh", "Rh", "Rh", "Rh", "Rh", "Rh", "Rh", "Rh"], "cartesian_positions_angstrom": [[1.669, 8.527, -17.174], [-4.766, 3.741, -17.16], [0.971, 2.896, -17.158], [-3.898, 9.292, -17.124], [-1.923, 3.319, -17.115], [-1.544, 6.188, -17.092], [-7.513, 4.132, -17.089], [1.291, 5.763, -17.076], [-1.112, 8.954, -17.07], [-4.323, 6.559, -17.011], [-0.299, 4.497, -15.396], [-0.705, 1.742, -15.348], [-3.499, 2.154, -15.325], [2.876, 6.957, -15.315], [-3.187, 4.898, -15.294], [-2.332, 10.57, -15.288], [0.111, 7.409, -15.236], [-5.482, 8.136, -15.2], [-5.91, 5.362, -15.164], [-2.726, 7.823, -15.079], [-1.541, 6.025, -14.507], [-4.204, 6.472, -13.92], [1.764, 8.6, -13.557], [0.749, 3.007, -13.544], [-4.704, 3.655, -13.505], [-3.985, 9.519, -13.485], [-1.142, 7.531, -12.822], [-4.12, 6.208, -11.354], [0.082, 1.374, -11.085], [-5.996, 6.008, -9.724], [-2.462, 6.096, -9.643], [-1.551, 1.942, -9.48], [-1.997, 8.101, -8.556], [1.986, 4.089, -8.528], [-5.964, 3.921, -8.478], [-2.0, 4.04, -8.488], [1.985, 7.9, -8.497], [-4.021, 8.008, -7.146], [-7.981, 3.998, -7.107], [0.084, 4.013, -7.071], [-0.031, 7.998, -7.111], [-4.049, 4.008, -7.04], [-0.001, 9.995, -5.648], [-3.995, 6.019, -5.645], [-4.001, 9.999, -5.65], [-0.004, 2.001, -5.647], [0.001, 6.011, -5.646], [2.001, 6.004, -4.245], [-2.001, 2.001, -4.245], [-2.001, 6.004, -4.245], [-2.001, 10.006, -4.245], [-6.004, 6.004, -4.245], [2.001, 8.005, -2.83], [-2.001, 4.002, -2.83], [-2.001, 8.005, -2.83], [-6.004, 4.002, -2.83], [-6.004, 8.005, -2.83], [-4.002, 8.005, -1.415], [0.0, 0.0, -1.415], [0.0, 4.002, -1.415], [0.0, 8.005, -1.415], [-4.002, 4.002, -1.415], [-4.002, 10.006, 0.0], [0.0, 2.001, 0.0], [0.0, 6.004, 0.0], [0.0, 10.006, 0.0], [-4.002, 6.004, 0.0], [-2.001, 6.004, 1.415], [-2.001, 10.006, 1.415], [-6.004, 6.004, 1.415], [2.001, 6.004, 1.415], [-2.001, 2.001, 1.415], [-2.001, 8.005, 2.83], [-6.004, 4.002, 2.83], [-6.004, 8.005, 2.83], [2.001, 8.005, 2.83], [-2.001, 4.002, 2.83], [0.0, 4.002, 4.245], [0.0, 8.005, 4.245], [-4.002, 4.002, 4.245], [-4.002, 8.005, 4.245], [4.002, 8.005, 4.245], [0.008, 6.004, 5.701], [0.007, 9.994, 5.649], [-3.984, 6.009, 5.649], [-4.033, 10.0, 5.655], [-0.008, 2.007, 5.651], [-2.017, 10.147, 7.034], [-5.995, 5.853, 7.043], [-2.002, 1.998, 7.101], [-2.003, 5.953, 7.095], [2.004, 6.06, 7.13], [-6.016, 3.991, 8.463], [-2.065, 8.091, 8.506], [-2.133, 3.996, 8.548], [-5.943, 7.902, 8.533], [2.123, 8.021, 8.6], [-0.07, 3.752, 9.535], [0.038, 8.314, 9.541], [-3.988, 7.949, 9.997], [-5.164, 9.618, 11.85], [-2.986, 6.533, 11.87], [0.222, 8.901, 11.895], [-0.381, 3.37, 11.905], [-6.001, 4.098, 11.905], [-0.832, 0.484, 12.678], [-2.074, 2.115, 13.536], [1.527, 7.279, 13.566], [0.776, 1.711, 13.595], [-3.64, 10.876, 13.602], [-1.295, 7.696, 13.651], [-1.671, 4.909, 13.652], [1.178, 4.508, 13.659], [-4.871, 2.513, 13.664], [-4.472, 5.317, 13.676], [-4.057, 8.105, 13.717], [-0.869, 0.499, 15.415], [-0.081, 6.09, 15.444], [-3.265, 3.717, 15.45], [-2.442, 9.289, 15.473], [-5.656, 6.916, 15.479], [0.381, 8.884, 15.471], [-0.481, 3.292, 15.474], [-6.079, 4.104, 15.502], [2.73, 5.737, 15.509], [-2.838, 6.489, 15.527], [1.542, 7.311, 17.374], [-4.852, 2.496, 17.358], [0.725, 1.699, 17.36], [-1.646, 4.898, 17.379], [-4.073, 8.107, 17.371], [-3.669, 10.915, 17.368], [-2.057, 2.096, 17.364], [-4.459, 5.294, 17.372], [1.132, 4.504, 17.372], [-1.249, 7.712, 17.368], [2.736, 5.716, 19.232], [0.343, 8.902, 19.235], [-6.061, 4.099, 19.224], [-0.458, 3.293, 19.238], [-2.855, 6.506, 19.226], [-0.864, 0.5, 19.237], [-3.27, 3.696, 19.229], [-5.668, 6.905, 19.228], [-0.055, 6.114, 19.246], [-2.454, 9.312, 19.227], [1.543, 7.314, 21.117], [-4.867, 2.497, 21.087], [0.756, 1.692, 21.097], [-1.682, 4.9, 21.083], [-4.051, 8.112, 21.068], [-3.65, 10.909, 21.086], [-2.068, 2.092, 21.093], [-4.467, 5.294, 21.083], [1.143, 4.51, 21.09], [-1.265, 7.717, 21.102]]}, "structure_relaxed_in_r2scan": {"lattice_angstrom": [[4.002, 8.005, 0.0], [-8.005, 4.002, 0.0], [1.876, 2.783, 40.062]], "species": ["Rh", "Rh", "Rh", "Rh", "Ta", "Rh", "Ta", "Ta", "Ta", "Ta", "Rh", "Rh", "Rh", "Rh", "Rh", "Rh", "Rh", "Rh", "Rh", "Rh", "Be", "Be", "Te", "Te", "Te", "Te", "Te", "Te", "Te", "Be", "Be", "Be", "Te", "Te", "Te", "Te", "Te", "Be", "Be", "Be", "Be", "Be", "Te", "Te", "Te", "Te", "Te", "Be", "Be", "Be", "Be", "Be", "Te", "Te", "Te", "Te", "Te", "Be", "Be", "Be", "Be", "Be", "Te", "Te", "Te", "Te", "Te", "Be", "Be", "Be", "Be", "Be", "Te", "Te", "Te", "Te", "Te", "Be", "Be", "Be", "Be", "Be", "Te", "Te", "Te", "Te", "Te", "Be", "Be", "Be", "Be", "Be", "Te", "Te", "Te", "Te", "Te", "Be", "Be", "Be", "Te", "Te", "Te", "Te", "Te", "Be", "Rh", "Rh", "Rh", "Rh", "Rh", "Rh", "Rh", "Rh", "Rh", "Rh", "Ta", "Ta", "Ta", "Ta", "Ta", "Rh", "Rh", "Rh", "Rh", "Rh", "Rh", "Rh", "Rh", "Rh", "Rh", "Rh", "Rh", "Rh", "Rh", "Rh", "Rh", "Rh", "Rh", "Rh", "Rh", "Ta", "Ta", "Ta", "Ta", "Ta", "Rh", "Rh", "Rh", "Rh", "Rh", "Rh", "Rh", "Rh", "Rh", "Rh"], "cartesian_positions_angstrom": [[1.641, 8.519, -17.164], [-4.786, 3.736, -17.145], [0.948, 2.897, -17.14], [-3.928, 9.267, -17.096], [-1.928, 3.312, -17.103], [-1.552, 6.159, -17.078], [-7.526, 4.121, -17.095], [1.247, 5.732, -17.071], [-1.129, 8.932, -17.069], [-4.336, 6.536, -17.022], [-0.347, 4.476, -15.358], [-0.731, 1.711, -15.363], [-3.525, 2.135, -15.335], [2.852, 6.95, -15.336], [-3.187, 4.879, -15.292], [-2.355, 10.555, -15.313], [0.073, 7.39, -15.236], [-5.511, 8.13, -15.209], [-5.915, 5.337, -15.196], [-2.74, 7.809, -15.075], [-1.564, 5.971, -14.391], [-4.192, 6.42, -13.871], [1.737, 8.587, -13.6], [0.727, 2.962, -13.594], [-4.734, 3.613, -13.544], [-4.017, 9.524, -13.519], [-1.162, 7.59, -12.817], [-4.086, 6.245, -11.339], [0.132, 1.395, -11.067], [-5.958, 6.025, -9.758], [-2.438, 6.103, -9.644], [-1.536, 1.984, -9.496], [-1.986, 8.12, -8.543], [2.0, 4.06, -8.491], [-5.965, 3.945, -8.458], [-1.995, 4.055, -8.482], [2.014, 7.908, -8.524], [-4.003, 8.02, -7.124], [-7.982, 4.001, -7.097], [0.081, 4.019, -7.052], [-0.02, 8.01, -7.112], [-4.033, 4.013, -7.03], [0.004, 9.996, -5.655], [-3.992, 6.023, -5.645], [-3.996, 10.007, -5.654], [-0.004, 2.004, -5.649], [0.007, 6.022, -5.654], [2.001, 6.004, -4.245], [-2.001, 2.001, -4.245], [-2.001, 6.004, -4.245], [-2.001, 10.006, -4.245], [-6.004, 6.004, -4.245], [2.001, 8.005, -2.83], [-2.001, 4.002, -2.83], [-2.001, 8.005, -2.83], [-6.004, 4.002, -2.83], [-6.004, 8.005, -2.83], [-4.002, 8.005, -1.415], [0.0, 0.0, -1.415], [0.0, 4.002, -1.415], [0.0, 8.005, -1.415], [-4.002, 4.002, -1.415], [-4.002, 10.006, 0.0], [0.0, 2.001, 0.0], [0.0, 6.004, 0.0], [0.0, 10.006, 0.0], [-4.002, 6.004, 0.0], [-2.001, 6.004, 1.415], [-2.001, 10.006, 1.415], [-6.004, 6.004, 1.415], [2.001, 6.004, 1.415], [-2.001, 2.001, 1.415], [-2.001, 8.005, 2.83], [-6.004, 4.002, 2.83], [-6.004, 8.005, 2.83], [2.001, 8.005, 2.83], [-2.001, 4.002, 2.83], [0.0, 4.002, 4.245], [0.0, 8.005, 4.245], [-4.002, 4.002, 4.245], [-4.002, 8.005, 4.245], [4.002, 8.005, 4.245], [0.007, 6.004, 5.702], [0.01, 9.995, 5.649], [-3.98, 6.01, 5.652], [-4.034, 10.0, 5.656], [-0.01, 2.008, 5.653], [-2.015, 10.133, 7.008], [-5.994, 5.863, 7.021], [-2.002, 2.002, 7.09], [-1.998, 5.944, 7.087], [2.003, 6.064, 7.119], [-6.012, 3.989, 8.435], [-2.047, 8.087, 8.506], [-2.157, 4.0, 8.549], [-5.956, 7.905, 8.536], [2.14, 8.023, 8.591], [-0.086, 3.738, 9.537], [0.055, 8.332, 9.547], [-3.98, 7.941, 9.958], [-5.157, 9.604, 11.899], [-2.984, 6.538, 11.93], [0.213, 8.906, 11.93], [-0.389, 3.377, 11.944], [-5.982, 4.107, 11.953], [-0.835, 0.49, 12.683], [-2.076, 2.114, 13.554], [1.534, 7.283, 13.561], [0.77, 1.711, 13.619], [-3.639, 10.888, 13.62], [-1.299, 7.699, 13.647], [-1.68, 4.914, 13.631], [1.18, 4.503, 13.661], [-4.877, 2.512, 13.679], [-4.47, 5.318, 13.691], [-4.059, 8.106, 13.73], [-0.872, 0.498, 15.461], [-0.082, 6.091, 15.453], [-3.262, 3.721, 15.467], [-2.439, 9.292, 15.488], [-5.654, 6.917, 15.494], [0.37, 8.88, 15.465], [-0.487, 3.314, 15.469], [-6.075, 4.106, 15.497], [2.719, 5.738, 15.499], [-2.831, 6.491, 15.523], [1.54, 7.311, 17.366], [-4.851, 2.501, 17.352], [0.727, 1.703, 17.349], [-1.645, 4.903, 17.368], [-4.072, 8.109, 17.349], [-3.668, 10.912, 17.357], [-2.058, 2.095, 17.351], [-4.456, 5.294, 17.361], [1.131, 4.506, 17.358], [-1.248, 7.708, 17.359], [2.733, 5.717, 19.218], [0.339, 8.904, 19.22], [-6.063, 4.104, 19.21], [-0.461, 3.301, 19.221], [-2.859, 6.51, 19.213], [-0.856, 0.499, 19.227], [-3.267, 3.698, 19.226], [-5.668, 6.904, 19.224], [-0.058, 6.108, 19.239], [-2.455, 9.309, 19.218], [1.539, 7.312, 21.098], [-4.871, 2.494, 21.075], [0.755, 1.691, 21.082], [-1.682, 4.905, 21.073], [-4.049, 8.114, 21.058], [-3.646, 10.909, 21.072], [-2.07, 2.093, 21.075], [-4.474, 5.294, 21.073], [1.142, 4.508, 21.082], [-1.268, 7.722, 21.087]]}}, {"contact_face": "(111)", "contact_strains_percent": [3.6, -0.3], "area_angstrom2": 80.1, "formula": "Be39Rh54Ta18Te45", "electron_barrier_eV": 1.98, "hole_barrier_eV": 0.43, "interface_energy_J_per_m2": 1.33, "rough_electron_barriers_at_the_semiconductors_upper_and_lower_faces_from_the_field_in_its_middle_eV": [2.13, 1.83], "k_mesh": [6, 2, 1], "largest_force_eV_per_angstrom": 0.061, "relaxation_settled": true, "thickest_mixed_layer_angstrom": 0.8, "contact_atoms": 72, "contact_atoms_over_3.6_angstrom_from_the_semiconductors": 44, "structure_from_the_learned_potential": {"lattice_angstrom": [[4.002, 4.002, 0.0], [-12.007, 8.005, 0.0], [0.089, -0.14, 38.121]], "species": ["Rh", "Ta", "Rh", "Ta", "Rh", "Rh", "Rh", "Rh", "Ta", "Rh", "Rh", "Rh", "Ta", "Rh", "Rh", "Ta", "Rh", "Rh", "Rh", "Rh", "Rh", "Ta", "Rh", "Rh", "Te", "Te", "Te", "Te", "Rh", "Te", "Be", "Be", "Be", "Be", "Te", "Te", "Te", "Te", "Te", "Be", "Be", "Be", "Be", "Be", "Te", "Te", "Te", "Te", "Te", "Be", "Be", "Be", "Be", "Be", "Te", "Te", "Te", "Te", "Te", "Be", "Be", "Be", "Be", "Be", "Te", "Te", "Te", "Te", "Te", "Be", "Be", "Be", "Be", "Be", "Te", "Te", "Te", "Te", "Te", "Be", "Be", "Be", "Be", "Be", "Te", "Te", "Te", "Te", "Te", "Be", "Be", "Be", "Be", "Be", "Te", "Te", "Te", "Te", "Te", "Be", "Be", "Be", "Be", "Te", "Te", "Te", "Te", "Te", "Rh", "Rh", "Rh", "Rh", "Rh", "Rh", "Rh", "Rh", "Ta", "Ta", "Ta", "Be", "Rh", "Rh", "Rh", "Rh", "Ta", "Rh", "Rh", "Rh", "Ta", "Rh", "Rh", "Ta", "Rh", "Rh", "Rh", "Rh", "Rh", "Rh", "Rh", "Rh", "Rh", "Ta", "Ta", "Ta", "Rh", "Rh", "Rh", "Rh", "Rh", "Rh", "Rh", "Rh", "Rh", "Ta", "Ta", "Ta"], "cartesian_positions_angstrom": [[-1.584, 7.539, -15.854], [-6.271, 6.202, -15.702], [-2.92, 2.888, -15.79], [-7.614, 11.532, -15.652], [-4.28, 8.197, -15.83], [-3.596, 5.533, -15.823], [-8.957, 6.864, -15.786], [-9.61, 9.534, -15.743], [-0.958, 4.84, -15.632], [-6.936, 8.879, -15.755], [1.7, 4.211, -15.709], [-0.264, 2.219, -15.707], [-3.104, 7.134, -13.774], [-0.483, 6.465, -13.643], [-7.851, 5.659, -13.654], [-1.814, 1.777, -13.662], [-5.158, 5.019, -13.636], [-5.827, 7.686, -13.606], [0.928, 1.067, -13.583], [-2.489, 4.424, -13.575], [2.873, 3.117, -13.551], [-8.493, 8.33, -13.613], [-6.477, 10.405, -13.523], [0.221, 3.794, -13.317], [-8.066, 10.118, -11.335], [0.004, 1.962, -11.33], [-4.062, 6.004, -11.366], [0.01, 5.622, -11.303], [-9.906, 8.1, -11.257], [-8.018, 6.189, -11.183], [-2.031, 5.883, -9.924], [-2.014, 1.878, -9.823], [-6.033, 10.063, -9.798], [-5.996, 6.086, -9.83], [-1.994, 7.97, -8.561], [2.01, 3.894, -8.536], [-2.018, 3.943, -8.496], [-10.005, 8.036, -8.46], [-5.997, 8.034, -8.446], [0.058, 3.994, -7.101], [3.937, 4.033, -7.106], [-4.016, 3.973, -7.078], [-3.972, 8.014, -7.07], [-8.014, 8.021, -7.062], [-0.001, 2.008, -5.656], [-7.992, 6.006, -5.658], [-8.002, 10.024, -5.66], [-0.009, 5.991, -5.663], [-4.002, 5.995, -5.679], [-6.004, 10.006, -4.245], [-2.001, 6.004, -4.245], [-6.004, 6.004, -4.245], [2.001, 2.001, -4.245], [-2.001, 2.001, -4.245], [-10.006, 8.005, -2.83], [-2.001, 8.005, -2.83], [-6.004, 8.005, -2.83], [2.001, 4.002, -2.83], [-2.001, 4.002, -2.83], [-4.002, 8.005, -1.415], [0.0, 4.002, -1.415], [-4.002, 4.002, -1.415], [-8.005, 8.005, -1.415], [4.002, 4.002, -1.415], [-8.005, 6.004, 0.0], [0.0, 6.004, 0.0], [-4.002, 6.004, 0.0], [-8.005, 10.006, 0.0], [0.0, 2.001, 0.0], [-2.001, 6.004, 1.415], [2.001, 2.001, 1.415], [-2.001, 2.001, 1.415], [-6.004, 6.004, 1.415], [-6.004, 10.006, 1.415], [-2.001, 8.005, 2.83], [2.001, 4.002, 2.83], [-2.001, 4.002, 2.83], [-6.004, 8.005, 2.83], [-10.006, 8.005, 2.83], [0.0, 4.002, 4.245], [-8.005, 8.005, 4.245], [4.002, 4.002, 4.245], [-4.002, 4.002, 4.245], [-4.002, 8.005, 4.245], [-0.001, 5.993, 5.634], [-8.002, 9.999, 5.688], [0.013, 1.994, 5.654], [-4.015, 6.011, 5.633], [-8.015, 6.015, 5.677], [-2.019, 6.018, 7.006], [-1.995, 1.962, 7.015], [-6.0, 6.121, 7.083], [-10.008, 9.901, 7.123], [-6.008, 10.004, 7.18], [-2.048, 3.984, 8.395], [-5.96, 4.018, 8.408], [1.972, 3.996, 8.48], [-6.049, 8.006, 8.596], [-9.968, 7.991, 8.626], [-0.079, 4.062, 9.751], [-3.965, 7.973, 9.727], [-0.008, 0.123, 9.804], [-4.016, 3.974, 9.835], [-3.842, 5.934, 11.216], [-0.035, 2.161, 11.261], [-0.216, 5.99, 11.256], [-7.973, 5.85, 11.371], [-7.976, 10.541, 11.914], [-2.013, 5.944, 13.243], [-6.715, 4.587, 13.459], [-0.744, 0.542, 13.491], [-1.369, 3.189, 13.488], [-7.29, 7.273, 13.505], [-10.148, 7.778, 13.527], [-4.683, 6.62, 13.537], [0.677, 5.214, 13.542], [1.394, 2.605, 13.651], [-5.443, 9.187, 13.642], [-3.983, 3.93, 13.617], [-8.307, 9.168, 13.958], [-1.546, 7.418, 15.615], [-9.595, 9.468, 15.734], [-3.526, 5.456, 15.661], [-0.226, 2.105, 15.7], [-0.927, 4.755, 15.546], [-4.237, 8.111, 15.69], [-2.877, 2.802, 15.69], [-8.901, 6.799, 15.71], [-6.255, 6.088, 15.584], [1.774, 4.122, 15.736], [-6.917, 8.808, 15.752], [-7.588, 11.466, 15.638], [-5.756, 7.644, 17.909], [-0.429, 6.299, 17.879], [0.867, 0.963, 17.928], [-7.768, 5.661, 17.904], [-2.423, 4.314, 17.89], [2.898, 2.977, 17.954], [-5.103, 4.97, 17.867], [0.233, 3.648, 17.925], [-6.44, 10.331, 17.935], [-3.08, 6.992, 17.96], [-1.764, 1.648, 18.009], [-8.437, 8.318, 18.008], [-6.649, 4.523, 20.092], [-1.294, 3.192, 20.143], [-7.972, 9.866, 20.165], [-4.641, 6.502, 20.092], [0.685, 5.192, 20.151], [-9.987, 7.879, 20.156], [-1.971, 5.847, 20.103], [-0.648, 0.525, 20.18], [-7.309, 7.195, 20.13], [-3.977, 3.856, 20.024], [1.361, 2.544, 20.106], [-5.326, 9.198, 20.068]]}, "structure_relaxed_in_r2scan": {"lattice_angstrom": [[4.002, 4.002, 0.0], [-12.007, 8.005, 0.0], [0.075, -0.132, 38.06]], "species": ["Rh", "Ta", "Rh", "Ta", "Rh", "Rh", "Rh", "Rh", "Ta", "Rh", "Rh", "Rh", "Ta", "Rh", "Rh", "Ta", "Rh", "Rh", "Rh", "Rh", "Rh", "Ta", "Rh", "Rh", "Te", "Te", "Te", "Te", "Rh", "Te", "Be", "Be", "Be", "Be", "Te", "Te", "Te", "Te", "Te", "Be", "Be", "Be", "Be", "Be", "Te", "Te", "Te", "Te", "Te", "Be", "Be", "Be", "Be", "Be", "Te", "Te", "Te", "Te", "Te", "Be", "Be", "Be", "Be", "Be", "Te", "Te", "Te", "Te", "Te", "Be", "Be", "Be", "Be", "Be", "Te", "Te", "Te", "Te", "Te", "Be", "Be", "Be", "Be", "Be", "Te", "Te", "Te", "Te", "Te", "Be", "Be", "Be", "Be", "Be", "Te", "Te", "Te", "Te", "Te", "Be", "Be", "Be", "Be", "Te", "Te", "Te", "Te", "Te", "Rh", "Rh", "Rh", "Rh", "Rh", "Rh", "Rh", "Rh", "Ta", "Ta", "Ta", "Be", "Rh", "Rh", "Rh", "Rh", "Ta", "Rh", "Rh", "Rh", "Ta", "Rh", "Rh", "Ta", "Rh", "Rh", "Rh", "Rh", "Rh", "Rh", "Rh", "Rh", "Rh", "Ta", "Ta", "Ta", "Rh", "Rh", "Rh", "Rh", "Rh", "Rh", "Rh", "Rh", "Rh", "Ta", "Ta", "Ta"], "cartesian_positions_angstrom": [[-1.582, 7.557, -15.82], [-6.262, 6.207, -15.668], [-2.903, 2.893, -15.774], [-7.601, 11.545, -15.623], [-4.272, 8.194, -15.797], [-3.612, 5.533, -15.793], [-8.965, 6.875, -15.752], [-9.613, 9.538, -15.707], [-0.955, 4.86, -15.628], [-6.929, 8.893, -15.718], [1.718, 4.213, -15.673], [-0.245, 2.251, -15.674], [-3.083, 7.129, -13.752], [-0.464, 6.473, -13.635], [-7.852, 5.664, -13.643], [-1.812, 1.774, -13.665], [-5.138, 5.024, -13.612], [-5.815, 7.686, -13.603], [0.912, 1.089, -13.523], [-2.472, 4.435, -13.569], [2.892, 3.106, -13.543], [-8.482, 8.331, -13.652], [-6.474, 10.417, -13.48], [0.229, 3.805, -13.291], [-8.093, 10.177, -11.332], [0.053, 2.007, -11.267], [-4.068, 5.995, -11.34], [-0.039, 5.628, -11.297], [-9.883, 8.061, -11.193], [-7.986, 6.203, -11.181], [-2.055, 5.877, -9.896], [-2.022, 1.872, -9.875], [-5.992, 10.048, -9.776], [-5.983, 6.077, -9.82], [-2.006, 7.968, -8.548], [2.004, 3.909, -8.525], [-2.037, 3.918, -8.496], [-10.007, 8.056, -8.447], [-6.002, 8.038, -8.442], [0.037, 3.985, -7.101], [3.941, 4.024, -7.094], [-4.024, 3.964, -7.072], [-3.976, 8.01, -7.06], [-8.012, 8.017, -7.052], [-0.001, 2.004, -5.658], [-7.994, 6.004, -5.658], [-8.005, 10.021, -5.657], [-0.014, 5.982, -5.666], [-4.006, 5.989, -5.679], [-6.004, 10.006, -4.245], [-2.001, 6.004, -4.245], [-6.004, 6.004, -4.245], [2.001, 2.001, -4.245], [-2.001, 2.001, -4.245], [-10.006, 8.005, -2.83], [-2.001, 8.005, -2.83], [-6.004, 8.005, -2.83], [2.001, 4.002, -2.83], [-2.001, 4.002, -2.83], [-4.002, 8.005, -1.415], [0.0, 4.002, -1.415], [-4.002, 4.002, -1.415], [-8.005, 8.005, -1.415], [4.002, 4.002, -1.415], [-8.005, 6.004, 0.0], [0.0, 6.004, 0.0], [-4.002, 6.004, 0.0], [-8.005, 10.006, 0.0], [0.0, 2.001, 0.0], [-2.001, 6.004, 1.415], [2.001, 2.001, 1.415], [-2.001, 2.001, 1.415], [-6.004, 6.004, 1.415], [-6.004, 10.006, 1.415], [-2.001, 8.005, 2.83], [2.001, 4.002, 2.83], [-2.001, 4.002, 2.83], [-6.004, 8.005, 2.83], [-10.006, 8.005, 2.83], [0.0, 4.002, 4.245], [-8.005, 8.005, 4.245], [4.002, 4.002, 4.245], [-4.002, 4.002, 4.245], [-4.002, 8.005, 4.245], [-0.001, 5.987, 5.639], [-7.997, 9.994, 5.688], [0.014, 1.992, 5.657], [-4.005, 6.008, 5.639], [-8.008, 6.012, 5.676], [-2.01, 6.005, 7.019], [-1.997, 1.947, 7.018], [-5.989, 6.107, 7.078], [-10.004, 9.899, 7.113], [-5.995, 9.995, 7.162], [-2.046, 3.961, 8.404], [-5.956, 4.009, 8.423], [1.98, 3.979, 8.497], [-6.032, 7.997, 8.585], [-9.954, 7.981, 8.601], [-0.083, 4.024, 9.756], [-3.954, 7.952, 9.731], [0.02, 0.101, 9.797], [-4.004, 3.942, 9.85], [-3.842, 5.926, 11.217], [-0.024, 2.125, 11.26], [-0.214, 5.946, 11.247], [-7.95, 5.856, 11.363], [-7.986, 10.563, 11.942], [-2.025, 5.983, 13.226], [-6.72, 4.646, 13.486], [-0.755, 0.596, 13.468], [-1.372, 3.223, 13.482], [-7.315, 7.278, 13.482], [-10.16, 7.832, 13.551], [-4.687, 6.644, 13.522], [0.661, 5.263, 13.552], [1.36, 2.672, 13.647], [-5.454, 9.233, 13.603], [-4.014, 3.953, 13.624], [-8.328, 9.168, 13.98], [-1.563, 7.429, 15.6], [-9.61, 9.481, 15.734], [-3.526, 5.482, 15.645], [-0.227, 2.114, 15.693], [-0.927, 4.771, 15.556], [-4.248, 8.135, 15.677], [-2.885, 2.837, 15.692], [-8.886, 6.82, 15.686], [-6.251, 6.124, 15.586], [1.782, 4.156, 15.727], [-6.916, 8.804, 15.735], [-7.587, 11.504, 15.68], [-5.758, 7.672, 17.905], [-0.441, 6.319, 17.866], [0.853, 0.993, 17.928], [-7.774, 5.682, 17.884], [-2.429, 4.334, 17.88], [2.9, 3.009, 17.937], [-5.11, 4.99, 17.839], [0.234, 3.668, 17.897], [-6.445, 10.351, 17.902], [-3.101, 7.012, 17.94], [-1.776, 1.673, 17.988], [-8.448, 8.341, 17.986], [-6.654, 4.541, 20.062], [-1.301, 3.218, 20.113], [-7.974, 9.886, 20.143], [-4.649, 6.519, 20.066], [0.676, 5.21, 20.123], [-10.002, 7.893, 20.128], [-1.976, 5.868, 20.09], [-0.659, 0.547, 20.17], [-7.317, 7.215, 20.113], [-3.98, 3.87, 20.0], [1.362, 2.551, 20.08], [-5.316, 9.206, 20.036]]}}, {"contact_face": "(110)", "contact_strains_percent": [3.6, -2.3], "area_angstrom2": 64.1, "formula": "Be32Rh52Ta15Te36", "electron_barrier_eV": 1.89, "hole_barrier_eV": 0.52, "interface_energy_J_per_m2": 1.38, "rough_electron_barriers_at_the_semiconductors_upper_and_lower_faces_from_the_field_in_its_middle_eV": [2.16, 1.62], "k_mesh": [6, 2, 1], "largest_force_eV_per_angstrom": 0.144, "relaxation_settled": true, "thickest_mixed_layer_angstrom": 0.8, "contact_atoms": 67, "contact_atoms_over_3.6_angstrom_from_the_semiconductors": 44, "structure_from_the_learned_potential": {"lattice_angstrom": [[4.002, 4.002, 0.0], [-8.005, 8.005, 0.0], [-4.976, 1.151, 39.877]], "species": ["Rh", "Rh", "Rh", "Rh", "Rh", "Rh", "Ta", "Rh", "Rh", "Ta", "Ta", "Rh", "Rh", "Rh", "Rh", "Rh", "Rh", "Rh", "Be", "Te", "Te", "Rh", "Te", "Be", "Te", "Be", "Te", "Te", "Te", "Te", "Be", "Be", "Be", "Be", "Te", "Te", "Te", "Te", "Be", "Be", "Be", "Be", "Te", "Te", "Te", "Te", "Be", "Be", "Be", "Be", "Te", "Te", "Te", "Te", "Be", "Be", "Be", "Be", "Te", "Te", "Te", "Te", "Be", "Be", "Be", "Be", "Te", "Te", "Te", "Te", "Be", "Be", "Be", "Be", "Te", "Te", "Te", "Te", "Be", "Be", "Be", "Te", "Te", "Te", "Te", "Be", "Be", "Rh", "Rh", "Rh", "Rh", "Rh", "Rh", "Ta", "Rh", "Ta", "Rh", "Rh", "Ta", "Rh", "Rh", "Rh", "Rh", "Rh", "Rh", "Rh", "Rh", "Rh", "Ta", "Ta", "Ta", "Rh", "Rh", "Rh", "Rh", "Rh", "Rh", "Rh", "Rh", "Rh", "Ta", "Ta", "Ta", "Rh", "Rh", "Rh", "Rh", "Rh", "Rh", "Rh", "Rh", "Rh", "Ta", "Ta", "Ta"], "cartesian_positions_angstrom": [[-4.307, 8.252, -15.569], [-6.316, 6.255, -15.573], [-3.608, 3.549, -15.542], [-1.607, 5.552, -15.544], [1.028, 2.911, -15.501], [-0.97, 0.911, -15.498], [-3.969, 5.905, -14.321], [-1.952, 7.912, -14.32], [-4.622, 10.549, -14.174], [-1.31, 3.254, -14.101], [-6.62, 8.575, -14.102], [0.69, 5.258, -14.117], [-6.181, 6.146, -12.823], [3.044, 4.876, -12.753], [-4.192, 8.136, -12.805], [1.017, 2.894, -12.748], [-1.756, 5.681, -12.733], [-3.689, 3.692, -12.698], [-1.962, 7.924, -12.066], [0.506, 5.389, -11.466], [-4.422, 10.451, -11.416], [-6.56, 8.502, -11.353], [-4.084, 6.002, -11.273], [-2.087, 4.14, -11.07], [-0.355, 2.209, -10.612], [-6.039, 9.923, -9.48], [-1.991, 7.706, -8.618], [-5.993, 7.74, -8.518], [-2.03, 4.578, -8.547], [2.024, 4.033, -8.402], [-0.058, 8.043, -7.15], [-3.935, 7.955, -7.133], [-0.008, 4.076, -7.084], [-7.972, 7.966, -7.048], [-0.014, 2.025, -5.69], [0.027, 6.06, -5.664], [-4.022, 5.993, -5.651], [-3.987, 9.957, -5.668], [-6.004, 6.004, -4.245], [2.001, 2.001, -4.245], [2.001, 6.004, -4.245], [-2.001, 6.004, -4.245], [-6.004, 8.005, -2.83], [2.001, 4.002, -2.83], [-2.001, 4.002, -2.83], [-2.001, 8.005, -2.83], [0.0, 8.005, -1.415], [-4.002, 8.005, -1.415], [0.0, 0.0, -1.415], [0.0, 4.002, -1.415], [-4.002, 6.004, 0.0], [-4.002, 10.006, 0.0], [0.0, 2.001, 0.0], [0.0, 6.004, 0.0], [2.001, 6.004, 1.415], [-2.001, 6.004, 1.415], [-2.001, 10.006, 1.415], [2.001, 2.001, 1.415], [-2.001, 4.002, 2.83], [-2.001, 8.005, 2.83], [-6.004, 8.005, 2.83], [2.001, 4.002, 2.83], [0.0, 0.0, 4.245], [0.0, 4.002, 4.245], [-4.002, 4.002, 4.245], [-4.002, 8.005, 4.245], [-0.012, 2.007, 5.651], [-0.004, 6.011, 5.663], [-3.997, 5.994, 5.664], [-3.995, 9.997, 5.65], [1.997, 1.993, 7.018], [-1.998, 9.881, 7.084], [-2.012, 2.131, 7.089], [-1.996, 5.999, 7.13], [-6.004, 7.958, 8.422], [1.995, 4.034, 8.421], [-1.915, 7.955, 8.579], [-2.106, 4.056, 8.59], [-0.002, 0.019, 9.74], [-3.961, 8.002, 9.718], [-0.051, 3.903, 9.667], [-0.055, 1.98, 11.159], [-4.047, 10.014, 11.191], [-4.134, 6.249, 11.694], [0.21, 5.75, 11.938], [-2.161, 8.378, 12.417], [-6.161, 9.644, 12.603], [-6.492, 6.539, 13.327], [-2.069, 6.215, 13.375], [-4.417, 8.477, 13.36], [-4.029, 4.096, 13.408], [0.668, 3.429, 13.401], [-1.378, 1.406, 13.407], [-4.94, 11.047, 14.633], [-6.96, 9.036, 14.684], [0.365, 5.74, 14.803], [-1.62, 3.745, 14.819], [-4.288, 6.344, 14.893], [-2.22, 8.407, 14.913], [-1.278, 1.36, 16.081], [0.739, 3.372, 16.086], [-4.633, 8.73, 16.11], [-6.64, 6.751, 16.109], [-1.94, 6.039, 16.16], [-3.917, 4.039, 16.17], [0.404, 5.702, 17.504], [-2.28, 8.392, 17.537], [-4.95, 11.06, 17.45], [-1.584, 3.703, 17.469], [-4.29, 6.396, 17.502], [-6.945, 9.068, 17.453], [0.734, 3.38, 18.851], [-1.933, 6.05, 18.88], [-4.615, 8.733, 18.859], [-1.268, 1.378, 18.854], [-3.936, 4.042, 18.881], [-6.621, 6.73, 18.86], [-1.604, 3.718, 20.237], [-4.275, 6.387, 20.244], [-6.942, 9.056, 20.219], [0.395, 5.723, 20.247], [-2.269, 8.39, 20.25], [-4.943, 11.061, 20.203], [-1.276, 1.386, 21.59], [-3.941, 4.057, 21.614], [-6.604, 6.712, 21.595], [0.73, 3.392, 21.588], [-1.941, 6.056, 21.614], [-4.594, 8.718, 21.595], [0.386, 5.734, 22.979], [-2.262, 8.38, 23.012], [-4.936, 11.054, 22.943], [-1.618, 3.735, 22.986], [-4.263, 6.38, 22.985], [-6.936, 9.058, 22.939]]}, "structure_relaxed_in_r2scan": {"lattice_angstrom": [[4.002, 4.002, 0.0], [-8.005, 8.005, 0.0], [-4.975, 1.148, 39.866]], "species": ["Rh", "Rh", "Rh", "Rh", "Rh", "Rh", "Ta", "Rh", "Rh", "Ta", "Ta", "Rh", "Rh", "Rh", "Rh", "Rh", "Rh", "Rh", "Be", "Te", "Te", "Rh", "Te", "Be", "Te", "Be", "Te", "Te", "Te", "Te", "Be", "Be", "Be", "Be", "Te", "Te", "Te", "Te", "Be", "Be", "Be", "Be", "Te", "Te", "Te", "Te", "Be", "Be", "Be", "Be", "Te", "Te", "Te", "Te", "Be", "Be", "Be", "Be", "Te", "Te", "Te", "Te", "Be", "Be", "Be", "Be", "Te", "Te", "Te", "Te", "Be", "Be", "Be", "Be", "Te", "Te", "Te", "Te", "Be", "Be", "Be", "Te", "Te", "Te", "Te", "Be", "Be", "Rh", "Rh", "Rh", "Rh", "Rh", "Rh", "Ta", "Rh", "Ta", "Rh", "Rh", "Ta", "Rh", "Rh", "Rh", "Rh", "Rh", "Rh", "Rh", "Rh", "Rh", "Ta", "Ta", "Ta", "Rh", "Rh", "Rh", "Rh", "Rh", "Rh", "Rh", "Rh", "Rh", "Ta", "Ta", "Ta", "Rh", "Rh", "Rh", "Rh", "Rh", "Rh", "Rh", "Rh", "Rh", "Ta", "Ta", "Ta"], "cartesian_positions_angstrom": [[-4.282, 8.247, -15.629], [-6.32, 6.224, -15.635], [-3.601, 3.529, -15.558], [-1.597, 5.539, -15.562], [1.023, 2.895, -15.526], [-0.962, 0.91, -15.524], [-3.981, 5.907, -14.392], [-1.954, 7.917, -14.339], [-4.617, 10.527, -14.259], [-1.317, 3.257, -14.186], [-6.585, 8.531, -14.187], [0.703, 5.237, -14.098], [-6.19, 6.154, -12.854], [3.141, 4.848, -12.832], [-4.199, 8.119, -12.829], [1.042, 2.808, -12.823], [-1.766, 5.687, -12.792], [-3.683, 3.677, -12.761], [-1.943, 7.928, -12.108], [0.458, 5.412, -11.483], [-4.506, 10.485, -11.548], [-6.538, 8.483, -11.355], [-4.075, 5.951, -11.296], [-2.067, 4.133, -11.151], [-0.402, 2.274, -10.689], [-6.177, 9.962, -9.51], [-1.975, 7.59, -8.51], [-6.01, 7.764, -8.557], [-2.023, 4.631, -8.508], [2.025, 4.036, -8.404], [-0.028, 8.034, -7.075], [-3.996, 7.942, -7.116], [0.018, 4.08, -7.064], [-7.973, 7.968, -7.072], [-0.016, 2.021, -5.69], [0.04, 6.046, -5.637], [-4.042, 6.0, -5.633], [-3.989, 9.96, -5.68], [-6.004, 6.004, -4.245], [2.001, 2.001, -4.245], [2.001, 6.004, -4.245], [-2.001, 6.004, -4.245], [-6.004, 8.005, -2.83], [2.001, 4.002, -2.83], [-2.001, 4.002, -2.83], [-2.001, 8.005, -2.83], [0.0, 8.005, -1.415], [-4.002, 8.005, -1.415], [0.0, 0.0, -1.415], [0.0, 4.002, -1.415], [-4.002, 6.004, 0.0], [-4.002, 10.006, 0.0], [0.0, 2.001, 0.0], [0.0, 6.004, 0.0], [2.001, 6.004, 1.415], [-2.001, 6.004, 1.415], [-2.001, 10.006, 1.415], [2.001, 2.001, 1.415], [-2.001, 4.002, 2.83], [-2.001, 8.005, 2.83], [-6.004, 8.005, 2.83], [2.001, 4.002, 2.83], [0.0, 0.0, 4.245], [0.0, 4.002, 4.245], [-4.002, 4.002, 4.245], [-4.002, 8.005, 4.245], [-0.015, 2.01, 5.654], [-0.004, 6.018, 5.661], [-4.0, 5.997, 5.664], [-4.0, 10.001, 5.659], [1.99, 2.007, 7.029], [-1.999, 9.898, 7.088], [-2.011, 2.133, 7.087], [-1.999, 6.007, 7.116], [-6.016, 7.976, 8.436], [1.983, 4.05, 8.444], [-1.917, 7.964, 8.571], [-2.1, 4.069, 8.569], [-0.014, 0.029, 9.757], [-3.97, 8.041, 9.703], [-0.063, 3.955, 9.703], [-0.053, 2.015, 11.158], [-4.035, 10.019, 11.197], [-4.12, 6.238, 11.675], [0.242, 5.75, 11.951], [-2.115, 8.31, 12.396], [-6.154, 9.601, 12.629], [-6.393, 6.443, 13.262], [-2.08, 6.206, 13.351], [-4.368, 8.426, 13.319], [-4.017, 4.115, 13.376], [0.673, 3.422, 13.347], [-1.37, 1.421, 13.361], [-4.907, 11.076, 14.622], [-6.963, 9.01, 14.668], [0.346, 5.741, 14.804], [-1.604, 3.714, 14.787], [-4.277, 6.334, 14.895], [-2.205, 8.354, 14.914], [-1.284, 1.344, 16.044], [0.765, 3.369, 16.043], [-4.625, 8.734, 16.066], [-6.636, 6.734, 16.066], [-1.932, 6.0, 16.156], [-3.899, 4.028, 16.156], [0.416, 5.686, 17.482], [-2.272, 8.375, 17.505], [-4.936, 11.05, 17.408], [-1.565, 3.681, 17.442], [-4.285, 6.39, 17.479], [-6.938, 9.05, 17.439], [0.753, 3.366, 18.811], [-1.917, 6.041, 18.848], [-4.608, 8.728, 18.818], [-1.259, 1.358, 18.816], [-3.932, 4.024, 18.848], [-6.621, 6.718, 18.817], [-1.596, 3.708, 20.19], [-4.264, 6.372, 20.197], [-6.931, 9.04, 20.186], [0.41, 5.702, 20.207], [-2.262, 8.38, 20.199], [-4.932, 11.045, 20.169], [-1.263, 1.373, 21.55], [-3.944, 4.042, 21.574], [-6.59, 6.693, 21.554], [0.736, 3.376, 21.543], [-1.932, 6.054, 21.573], [-4.584, 8.702, 21.556], [0.396, 5.718, 22.924], [-2.26, 8.372, 22.96], [-4.923, 11.033, 22.884], [-1.614, 3.726, 22.897], [-4.248, 6.358, 22.927], [-6.921, 9.034, 22.888]]}}], "notes_on_the_results": {"notes": ["in cells 1, 2, 3 and 4 the two interfaces together are rich in the semiconductor's anions, as the search could choose among a face's endings and add atoms; a real contact with fewer to draw on could have another barrier", "at hole barriers under 0.00 eV the Fermi level is inside r²SCAN's own valence band, whose holes may hold the barrier up", "the search could add or remove atoms at the chemical potentials given, as if from a reservoir, and the interface energy includes what that gained; had the two crystals been their only source, with pure elements left over, the same cells would give 1.63 J/m², or less if those elements reacted in turn"]}, "run_times": ["structure search with the learned potential PET-MAD, 4 runs (122 to 156 atoms): 608 to 1,170 s each on 16 vCPUs (AMD EPYC, Intel Xeon).", "r²SCAN relaxation in our DFT code, 4 runs (122 to 156 atoms): 91 to 461 s each on 16 vCPUs (AMD EPYC).", "r²SCAN single point in our DFT code (122 atoms): 891 s on 16 vCPUs (AMD EPYC).", "r²SCAN single point in our DFT code (156 atoms): 203 s on 60 vCPUs (AMD EPYC).", "r²SCAN single point in our DFT code, 2 runs (135 to 156 atoms): 255 to 553 s each on 16 vCPUs (AMD EPYC, Intel Xeon)."]}